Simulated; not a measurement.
{"property": "migration barrier of a dopant or an impurity", "host": "AlAs", "host_structure": "zinc-blende", "guest": "Sn", "defect": "interstitial Sn", "charge": 2, "unpaired_electrons": 0, "choice_of_charge": "A rough first look in r²SCAN tried the charges +4, +2 and 0. This one was taken as the lowest of those over part of the gap. It needn't be the stable one at a given Fermi level.", "definition": "The highest point of the lowest path that was found on which the guest can travel without end in at least one direction, counted from the defect's lowest form (a form is a relaxed local minimum), at a fixed charge and spin. As for diffusion in equilibrium, the path needn't pass through that form, though a guest that starts there has to get out of it first. The guest may take a host atom's site while that atom stays beside it (within 3.3 Å for the lowest form, unless the path has a lower one, and about 4.7 Å on the way, or 0.3 Å more in the larger cell). It leaves out the energy to form the defect, and any trapping at others.", "method": "Plane-wave PAW DFT in our DFT code, on the host's r²SCAN lattice, with the supercell fixed and all atoms free. Forms were relaxed from many starts and joined by climbing-image elastic bands, in r²SCAN at 420 eV, in 64 sites with 2×2×2 k-points. The search then went on from its low forms and hops in 216 sites with one mean-value k-point. In all it took 102 relaxations and 66 bands in r²SCAN. r²SCAN's barrier is from single points on the deciding structures, at 520 eV with 2×2×2 k-points. HSE06's adds to each of those the change from r²SCAN to HSE06 in the 64-site cell, where both relaxed the forms and the bands. HSE06 had no search of its own. The barrier has no spin polarisation. Single points at 420 eV, with the searches' k-points, then tested the lowest form and the highest saddle against r²SCAN's triplet and, if that lay under 2.5 eV above, against a start with opposite spins. Warnings about magnetism can come from those. A charged cell has a uniform background, and no correction, which would nearly cancel in a barrier. There is no zero-point, thermal, spin–orbit or added dispersion term.", "known_errors": "Against measured barriers of interstitials, r²SCAN missed 13 in covalent semiconductors, mostly silicon, by 0.11 eV on average (at worst 0.75 too low); 5 of H, Li and He in TiO₂, SnO₂ and In₂O₃ by 0.42 eV on average (at worst 1.15 too low); and 10 loosely measured ones, most in nitrides, by 0.43 eV on average (at worst 1.15 too low). HSE06 did about as well. None was of a halogen or in HfO₂, ZrO₂ or Al₂O₃, and a measured barrier can include trapping or be along a harder direction. The search can miss a lower form or path. A second one, with other random starts and twice the effort, moved 3 of 97 barriers by over 0.1 eV. VASP, on the same structures, came within 0.02 eV of 18 r²SCAN barriers of closed-shell defects in hosts with a gap, on average, and 0.11 at worst.", "migration_barrier_eV": {"r2SCAN": 0.97, "HSE06": 0.99}, "r2SCAN_barrier_is_for_travel": "in all three dimensions", "directions": {"about": "These are r²SCAN's as relaxed, and those by extent count from form A. Directions and planes are in the conventional cell, and stand for their equivalents, which together may span more dimensions than one path does. All but the lowest had a lighter search, and so are upper bounds.", "r2SCAN_barriers_by_extent_of_travel_eV": {"in all three dimensions": 0.97}}, "path": {"about": "Structures and energies here are r²SCAN's as relaxed, before the final single points, and energies count from form A. A letter stands for all of a form's copies by symmetry, and a hop may be taken either way. Up to five of the lowest forms are listed, with those on the path. Other atoms than those named may lie well off their sites.", "forms": {"A": {"r2SCAN_energy_eV": 0.0, "is": "Sn between the sites. Nearest to the guest are 4 Al at 2.73 Å and 6 As at 2.91 to 2.92 Å."}, "B": {"r2SCAN_energy_eV": 0.48, "is": "Sn on a site of Al, with a displaced Al atom 2.7 Å from it. Nearest to the guest are 4 As at 2.64 to 2.69 Å and 1 Al at 2.74 Å."}, "C": {"r2SCAN_energy_eV": 0.69, "is": "Sn between the sites, with a displaced Al atom 3.6 Å from it. Nearest to the guest are 3 As at 2.62 to 2.79 Å and 3 Al at 2.95 to 3.08 Å."}, "D": {"r2SCAN_energy_eV": 0.81, "is": "Sn between the sites. Nearest to the guest are 4 As at 2.67 to 2.68 Å and 6 Al at 3.00 to 3.01 Å."}, "E": {"r2SCAN_energy_eV": 0.82, "is": "Sn on a site of Al, with a displaced Al atom 3.1 Å from it. Nearest to the guest are 4 As at 2.62 to 2.79 Å and 1 Al at 3.11 Å."}, "F": {"r2SCAN_energy_eV": 0.83, "is": "Sn on a site of Al, with a displaced Al atom 2.6 Å from it. Nearest to the guest are 1 Al at 2.60 Å and 3 As at 2.60 to 2.62 Å."}}, "hops": [{"hop": 1, "between": ["A", "C"], "largest_moves": "Al by 2.4 Å and Sn by 1.0 Å", "r2SCAN_energies_along_it_eV": [0.0, 0.24, 0.49, 0.75, 0.94, 0.82, 0.69]}, {"hop": 2, "between": ["C", "E"], "largest_moves": "Sn by 1.4 Å", "r2SCAN_energies_along_it_eV": [0.69, 0.8, 0.97, 0.88, 0.83], "is_the_highest": true}], "a_sequence_of_hops_that_repeats": [1, 2, 2, 1], "at_the_highest_saddle": "Nearest to the guest are 2 As at 2.63 Å, 2 As at 2.99 to 3.13 Å and 1 Al at 3.28 Å."}, "r2SCAN_as_relaxed_by_sites_in_the_supercell_eV": {"64": 1.04, "216": 0.97, "64, for the larger cell's form and saddle": 1.04}, "structures": {"about": "The cells are the host's r²SCAN ones. The atoms are those within 4.5 Å of the guest, in Å from it, as r²SCAN relaxed them. The saddle needn't lie beside the lowest form.", "space_group": "F-43m (216)", "conventional_cell_ang": [[5.678, 0.0, 0.0], [0.0, 5.678, 0.0], [0.0, 0.0, 5.678]], "supercell_ang": [[0.0, 0.0, 17.034], [17.034, 0.0, 0.0], [0.0, 17.034, 0.0]], "lowest_form": ["Sn 0.00 0.00 0.00", "Al -1.58 1.57 1.58", "Al -1.57 -1.58 -1.57", "Al 1.58 1.58 -1.58", "Al 1.57 -1.58 1.58", "As -2.91 -0.01 0.00", "As 0.00 0.00 -2.91", "As 0.00 2.91 0.00", "As 2.91 0.00 0.00", "As 0.00 0.00 2.91", "As 0.00 -2.92 0.00"], "highest_saddle": ["Sn 0.00 0.00 0.00", "As -2.15 1.11 1.04", "As 1.05 1.10 -2.15", "As 1.23 -2.45 1.21", "As -1.79 -1.83 -1.80", "Al -0.39 -3.23 -0.40", "Al 2.39 -0.51 2.37", "Al -0.53 2.38 2.40", "Al 2.41 2.38 -0.54", "As 0.94 3.71 0.93", "As 0.91 0.88 3.74", "As 3.76 0.88 0.90", "Al -3.35 -0.51 2.40", "Al 2.41 -0.52 -3.36", "Al -0.50 2.43 -3.42", "Al -3.41 2.43 -0.51", "Al -0.45 -3.55 2.61", "Al 2.62 -3.55 -0.46"]}, "warnings_in_any_run_including_those_set_aside": {"cutoff_below_recommended": "The cutoff of 420 eV is below the recommended 500 eV.", "neb_end_point": "The last end point has a residual force of 0.0648 eV/Å, so the barrier from this end point is underestimated.", "lost_moment": "An atom or the cell lost its initial magnetic moment."}, "run_times": ["a first look at one charge, with several r²SCAN relaxations side by side, in our DFT code (65 atoms): 376 s on 16 vCPUs (AMD EPYC).", "a stretch of the search, which is many r²SCAN relaxations and elastic bands, in our DFT code, 4 runs (65 to 217 atoms): 3,765 to 6,648 s each on 16 vCPUs (AMD EPYC).", "r²SCAN single point, in our DFT code, 2 runs (65 atoms): 34 to 44 s each on 16 vCPUs (AMD EPYC).", "r²SCAN single point, at the higher cutoff and on the finer mesh, in our DFT code, 4 runs (217 atoms): 281 to 428 s each on 16 vCPUs (AMD EPYC).", "relaxations in r²SCAN and then in HSE06, in our DFT code (65 atoms): 170 s on 16 vCPUs (AMD EPYC).", "elastic bands in r²SCAN and then in HSE06, with their ends' relaxations, in our DFT code, 3 runs (65 atoms): 1,004 to 1,260 s each on 16 vCPUs (AMD EPYC).", "HSE06 single point, in our DFT code (65 atoms): 176 s on 16 vCPUs (AMD EPYC).", "r²SCAN single points that test a closed shell against spin-polarised states, in our DFT code (217 atoms): 713 s on 16 vCPUs (AMD EPYC).", "r²SCAN and HSE06 single points that test a closed shell against spin-polarised states, in our DFT code, 2 runs (65 atoms): 962 to 1,013 s each on 16 vCPUs (AMD EPYC)."]}